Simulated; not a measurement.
{"formula": "BaZnSnS4", "space_group": "Fdd2", "property": "dielectric response", "method": {"name": "r²SCAN perturbation theory for the field, and r²SCAN+rVV10 finite displacements for the vibrations, at 0 K", "program": "dft", "known_error": "In our tests against measurements, in r²SCAN, electronic permittivities of main-group and closed-shell compounds were typically 4% too high (65 crystals), and static ones under 20 were 4% off (85, mostly measured at room temperature)."}, "notes": ["The indices and the reflectance, at normal incidence, hold well below the gap and above the vibrations, and the polarisability is by Clausius and Mossotti's relation. A single permittivity is a mean over directions, and the single index and the reflectance follow from the mean electronic permittivity. The principal indices are listed lowest first, and the birefringence is their spread.", "Tensors have x along a and y in the plane of a and b, and a Born tensor is that of the atom at its site's listed position, with a row for each direction of the field. An element's sites are numbered in the structure's order.", "The listed frequencies are harmonic, at Γ and transverse, with each degenerate set given once. Stability away from Γ wasn't calculated.", "The static permittivity is for a cell that keeps its shape, so it leaves out any part from a piezoelectric strain.", "The values leave out spin–orbit coupling.", "The remaining notes are on the crystal's structure and ground state.", "The gap in r²SCAN+rVV10 is typically 20 to 30% too narrow, by our tests."], "structure": {"cell": {"a": 21.391, "b": 21.868, "c": 12.689}, "sites": [["Ba", "8a", 0, 0, 0.0034], ["Ba", "8a", 0, 0, 0.5], ["Ba", "16b", 0.001, 0.2482, 0.0019], ["Zn", "16b", 0.0723, 0.1253, 0.2143], ["Zn", "16b", 0.1115, 0.1246, 0.7501], ["Sn", "16b", 0.0701, 0.375, 0.2917], ["Sn", "16b", 0.1132, 0.3757, 0.752], ["S", "16b", 0.0277, 0.3759, 0.6327], ["S", "16b", 0.0327, 0.124, 0.8718], ["S", "16b", 0.0457, 0.1261, 0.3886], ["S", "16b", 0.0482, 0.3742, 0.1083], ["S", "16b", 0.1248, 0.4573, 0.3776], ["S", "16b", 0.1263, 0.4569, 0.8791], ["S", "16b", 0.125, 0.0431, 0.1294], ["S", "16b", 0.1245, 0.0432, 0.6266]], "relaxed_in": "r²SCAN+rVV10", "starting_structure": "a measured one from the Crystallography Open Database"}, "values": {"static_permittivity": 8.53, "electronic_permittivity": 4.92, "ionic_permittivity": 3.61, "refractive_index": 2.22, "principal_refractive_indices": [2.101, 2.232, 2.315], "birefringence": 0.214, "reflectance_below_the_gap": 0.143, "electronic_polarisability_Å3_per_formula_unit": 25.1, "static_permittivity_tensor": [[8.94, 0, 0], [0, 7.52, 0], [0, 0, 9.13]], "electronic_permittivity_tensor": [[4.98, 0, 0], [0, 4.41, 0], [0, 0, 5.36]], "born_charges_e": [{"site": "Ba1", "mean": 2.65, "tensor": [[2.6, -0.31, 0], [0, 2.97, 0], [0, 0, 2.4]]}, {"site": "Ba2", "mean": 2.67, "tensor": [[2.97, 0.01, 0], [-0.01, 3.02, 0], [0, 0, 2.01]]}, {"site": "Ba3", "mean": 2.66, "tensor": [[2.78, 0.16, 0.26], [0.01, 2.99, -0.01], [-0.05, 0.1, 2.21]]}, {"site": "Zn1", "mean": 1.93, "tensor": [[2.19, 0.04, 0.06], [0.01, 1.24, 0.01], [-0.58, -0.02, 2.37]]}, {"site": "Zn2", "mean": 1.98, "tensor": [[2.02, -0.02, -0.41], [-0.01, 1.42, 0], [0.16, 0.01, 2.49]]}, {"site": "Sn1", "mean": 2.96, "tensor": [[3.21, -0.06, -0.13], [-0.03, 2.17, 0.01], [0.41, -0.04, 3.49]]}, {"site": "Sn2", "mean": 3.05, "tensor": [[3.22, 0.05, 0.38], [0.02, 2.5, 0.01], [-0.06, 0.03, 3.43]]}, {"site": "S1", "mean": -1.93, "tensor": [[-2.53, -0.03, -0.34], [-0.01, -1.41, 0.01], [-0.31, 0.01, -1.86]]}, {"site": "S2", "mean": -1.91, "tensor": [[-2.42, 0.03, -0.06], [0.01, -1.39, 0], [0.05, 0, -1.92]]}, {"site": "S3", "mean": -1.96, "tensor": [[-1.94, -0.01, -0.17], [-0.01, -1.52, 0], [-0.2, 0, -2.42]]}, {"site": "S4", "mean": -1.92, "tensor": [[-1.64, 0.01, 0.23], [0, -1.47, 0], [0.11, -0.01, -2.64]]}, {"site": "S5", "mean": -1.88, "tensor": [[-2.19, -0.08, -0.06], [-0.11, -1.85, 0.02], [-0.2, 0.07, -1.6]]}, {"site": "S6", "mean": -1.88, "tensor": [[-1.65, -0.04, 0.18], [-0.05, -1.91, -0.07], [0.29, -0.1, -2.07]]}, {"site": "S7", "mean": -1.88, "tensor": [[-2.16, -0.16, 0.07], [-0.13, -1.9, 0.07], [0.2, 0.07, -1.6]]}, {"site": "S8", "mean": -1.88, "tensor": [[-1.68, 0.04, -0.19], [-0.04, -1.89, -0.02], [-0.28, -0.02, -2.08]]}], "infrared_active_frequencies_cm-1": [47, 49, 52, 52, 53, 56, 57, 57, 59, 61, 62, 62, 63, 64, 64, 66, 66, 71, 71, 72, 74, 75, 75, 80, 82, 82, 84, 85, 87, 88, 89, 90, 95, 95, 100, 101, 101, 108, 108, 110, 114, 116, 117, 123, 126, 126, 139, 140, 144, 145, 149, 153, 153, 155, 155, 157, 159, 161, 166, 167, 168, 171, 173, 179, 180, 182, 185, 186, 187, 189, 190, 190, 191, 192, 194, 197, 231, 231, 231, 233, 235, 235, 237, 239, 240, 240, 240, 245, 249, 256, 259, 260, 264, 264, 291, 292, 296, 297, 301, 301, 334, 335, 340, 341, 342, 345, 346, 346, 347, 348, 349, 350, 351, 351, 355, 355, 359, 363, 376, 379, 380, 383, 388, 388], "permittivity_that_each_adds": [0.01, 0.0, 0.03, 0.0, 0.0, 0.01, 0.0, 0.0, 0.01, 0.01, 0.0, 0.0, 0.0, 0.01, 0.0, 0.0, 0.0, 0.04, 0.0, 0.0, 0.06, 0.04, 0.05, 0.01, 0.0, 0.01, 0.02, 0.01, 0.0, 0.04, 0.04, 0.03, 0.1, 0.03, 0.0, 0.0, 0.01, 0.0, 0.0, 0.0, 0.0, 0.05, 0.11, 0.0, 0.02, 0.01, 0.01, 0.0, 0.0, 0.02, 0.0, 0.0, 0.0, 0.0, 0.0, 0.0, 0.0, 0.0, 0.0, 0.0, 0.04, 0.0, 0.0, 0.07, 0.0, 0.41, 0.01, 0.0, 0.02, 0.02, 0.02, 0.0, 0.24, 0.16, 0.0, 0.41, 0.12, 0.03, 0.12, 0.01, 0.01, 0.02, 0.0, 0.02, 0.01, 0.0, 0.0, 0.0, 0.21, 0.07, 0.0, 0.0, 0.06, 0.05, 0.19, 0.06, 0.0, 0.0, 0.02, 0.0, 0.0, 0.15, 0.0, 0.0, 0.0, 0.0, 0.01, 0.0, 0.01, 0.0, 0.0, 0.0, 0.02, 0.09, 0.06, 0.0, 0.0, 0.0, 0.03, 0.06, 0.0, 0.0, 0.0, 0.0], "other_optical_frequencies_cm-1": [49, 53, 58, 62, 65, 66, 68, 73, 83, 85, 89, 91, 100, 104, 113, 146, 152, 156, 163, 166, 175, 181, 185, 194, 198, 234, 240, 241, 249, 260, 262, 296, 300, 343, 345, 349, 354, 359, 360, 380, 382], "highest_polar_longitudinal_frequency_cm-1": 392}, "ground_state": {"method": "r²SCAN+rVV10", "program": "dft", "energy_above_hull_meV_per_atom": 10, "magnetic_order": "none"}, "notes_on_the_results": {"notes": ["Of the 3.61 that the ions add to the mean permittivity, 0.41 comes from the vibration at 197 cm⁻¹ (kinetic energy 81% S) and 0.41 from that at 182 cm⁻¹ (85% S and 12% Ba). The lowest vibration that adds 0.1 or more is at 95 cm⁻¹ (45% Ba, 39% Sn and 12% S), and adds 0.10. The polar vibrations' mean frequency, weighted by what each adds and taken over inverse squares, is 155 cm⁻¹. That leaves out those under 71 cm⁻¹, which together add only 0.08.", "The lowest optical vibration's kinetic energy is 33% Sn, 24% S, 24% Ba and 19% Zn, and the highest one's 77% S and 22% Sn."]}, "run_times": {"this_property": ["r²SCAN+rVV10 finite-difference Γ-point phonons with their ground state (56 atoms, 16 k-points): 45 min on 16 vCPUs (Intel Xeon).", "r²SCAN DFPT permittivity and Born charges with their ground state (56 atoms, 16 k-points, further k-points of its own for the field's response): 2.2 min on 16 vCPUs (Intel Xeon).", "Together these used 13 vCPU-hours."]}}